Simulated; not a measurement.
{"formula": "Ba2In2Bi2Sb", "space_group": "C2/m", "property": "orbital make-up of the electronic states", "method": {"name": "r²SCAN+rVV10, with Löwdin's projections of the states", "program": "our DFT code", "known_error": "In our tests on 61 crystals, our DFT code and VASP agreed within 0.05 eV on a centre and 1 point on a share nine times in ten, but another choice of orbitals often changes a share by 10 to 60% of itself, and typically moves a centre by 0.1 eV, or by 0.3 for an early metal's d and 0.7 for a metal's p."}, "notes": ["Our DFT code projects the states on free atoms' orbitals, made orthogonal by Löwdin's method, and our own script averages over energy, so counts and shares are approximate.", "A shell's centre is the mean energy of the middle 80% of its filled states, over all its element's atoms, and its marks are the means around their 10% and 90% points. Its count includes its share of the bonds, so a formally empty shell has one too.", "Energies are from the Fermi level, and states are counted down to −17 eV. A shell may have gaps between its marks, so its centre is a mean and needn't be a level. Weight in a distant band can pull a mark far out, and the centre too.", "Densities of states are of both spins, and are converged to about 5%, except beside narrow peaks and in dips. Those at the Fermi level are averaged over about 0.1 eV, so beside a steep edge they take in its tail.", "The rest of the states lies in shells that aren't named, such as most elements' outer s, or in no orbital, as between the atoms. Most metals' empty p shells aren't projected on, so their neighbours' counts and shares take in part of that weight.", "The empty d shell of Ba is projected on for the shares, and not for the counts.", "The d shell of Ba is wide enough to take in part of the neighbours' states, so its weight at the Fermi level can be too high.", "These states are calculated without spin–orbit coupling, which would split Ba 5p, Bi 6p, In 5p and Sb 5p."], "values": {"filled_shells": {"Ba 5p": {"electrons_per_atom": 6.0, "centre_eV": -13.95, "lower_mark_eV": -14.2, "upper_mark_eV": -13.5}, "In 5s": {"electrons_per_atom": 1.3, "centre_eV": -5.04, "lower_mark_eV": -8.3, "upper_mark_eV": -1.4}, "In 5p": {"electrons_per_atom": 1.9, "centre_eV": null, "lower_mark_eV": null, "upper_mark_eV": -0.7}, "Bi 6s": {"electrons_per_atom": 1.8, "centre_eV": -10.64, "lower_mark_eV": -11.6, "upper_mark_eV": -7.7}, "Bi 6p": {"electrons_per_atom": 3.7, "centre_eV": -2.04, "lower_mark_eV": -4.8, "upper_mark_eV": -0.7}, "Sb 5s": {"electrons_per_atom": 1.6, "centre_eV": -8.94, "lower_mark_eV": -10.0, "upper_mark_eV": -6.3}, "Sb 5p": {"electrons_per_atom": 4.3, "centre_eV": -1.83, "lower_mark_eV": -5.0, "upper_mark_eV": -0.8}}, "states_at_the_fermi_level_per_eV_per_atom": 0.29, "mean_states_per_eV_per_atom_in_ranges_from_the_fermi_level": {"−1.5 to 0 eV": 0.64, "−0.3 to 0 eV": 0.3, "0 to 0.3 eV": 0.3, "0 to 1.5 eV": 0.4}, "shares_at_the_fermi_level_percent": {"Bi 6p": 38, "In 5p": 23, "Ba 5d": 15, "Sb 5p": 9, "In 5s": 7, "Bi 6s": 4, "the rest": 4}, "states_at_the_fermi_level_per_eV_per_atom_of_its_element": {"Ba 5d": 0.15, "In 5s": 0.076, "In 5p": 0.24, "Bi 6s": 0.037, "Bi 6p": 0.39, "Sb 5s": 0.005, "Sb 5p": 0.18}}, "structure": {"cell": {"a": 13.439, "b": 4.407, "c": 8.847, "beta": 110.21}, "sites": [["Ba", "4i", 0.4907, 0, 0.7114], ["In", "4i", 0.2248, 0, 0.1083], ["Bi", "4i", 0.2106, 0, 0.6127], ["Sb", "2a", 0, 0, 0]], "relaxed_in": "r²SCAN+rVV10", "starting_structure": "a calculated one from the Alexandria database"}, "ground_state": {"method": "r²SCAN+rVV10", "program": "our DFT code", "energy_above_hull_meV_per_atom": 122, "magnetic_order": "none"}, "notes_on_the_results": {"notes": ["Part of In 5p lies far down, among the s bands, which pull its lower mark down to −9.9 eV, and can pull its centre too, which comes out at −3.23 eV, so neither is given as a value.", "Within 1.5 eV of the Fermi level the density of states, per eV and atom and averaged over about 0.1 eV, is highest (1.24) at −1.20 eV. It stays above half of that from −2.03 to −0.93 eV, which reaches beyond those 1.5 eV. Within 1.5 eV of the Fermi level it is lowest (0.29) at +0.10 eV."]}, "run_times": {"this_property": ["Our DFT code, r²SCAN+rVV10 single point with density of states, 2 runs (7 atoms, 405 k-points, 2,048-point k-mesh for the density of states): 82 to 93 s each on 16 vCPUs (Intel Xeon).", "Of these, the runs added for the analysis of the shells (methods run: r²SCAN+rVV10) used 25 vCPU-minutes.", "Of these, the runs added for the analysis of the Fermi level (methods run: r²SCAN+rVV10) used 22 vCPU-minutes.", "A calculation may also rest on runs that weren't added for it."]}}